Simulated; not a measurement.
{"series": "Ta(CO)3* → Ta(CO)2* + CO*, on the clean faces of conductors", "what_changes": "the face", "about": "These values are gathered from the members' own records, and the series may have further members that aren't given here. A pair of members is compared in the methods that have both. The methods disagree on it if two put it in opposite orders, each by more than any stated margin, and it's otherwise too close to tell if one is within that margin. Signs are counted likewise. A percentage is null where the mean size is within the margin. Agreement between methods doesn't show that they're right.", "quantities": [{"quantity": "the reaction's energy, in eV", "methods_and_checks": ["Plane-wave PAW DFT. rev-vdW-DF2 made the structures and vibrations, from starts that learned potentials proposed, and r²SCAN+rVV10, optB88-vdW and RPBE are single points on those structures. optB88-vdW is close kin to rev-vdW-DF2, so their agreement shows little, and RPBE has no dispersion, so it binds large fragments too weakly. A star marks what is adsorbed. Each fragment is alone in its cell on a clean face, where a film that grows is crowded and rough. Energies are electronic, with no zero-point energy unless they say so. Against 9 binding energies of H, O and small molecules on Ru, Rh and Ir, derived from measurements, the mean absolute error was 0.33 eV (29% of the mean size) in rev-vdW-DF2, 0.49 (43%) in r²SCAN+rVV10, 0.33 (29%) in optB88-vdW and 0.29 (25%) in RPBE. In rev-vdW-DF2, all of them were too strong. RPBE's error is mostly that of NH₃ and two alkanes, which it binds too weakly or not at all. In rev-vdW-DF2, 7 differences between them of over 0.2 eV (0.61 on average) were 25% off, and 100% had the right sign. So rev-vdW-DF2 missed our pass mark (0.2 eV and 25%, with differences under 50% off and 85% right in sign). Trends between faces are barely tested. No measured case had a halogen, a precursor or a large ligand, or was on Mo or a compound. In all 26 whole reactions that were checked against tabulated enthalpies (of metal halides, carbonyls and RuO₄), all four methods put the way from the gaseous precursor to the film too far uphill, by a mean 1.6 to 1.9 eV a molecule (47% to 57% of the mean size). Their spread doesn't show this error, and how it's shared among the steps is unknown."], "members": [{"member": "Al₃Ta(110)", "rev-vdW-DF2": 0.88, "r²SCAN+rVV10": 1.07, "optB88-vdW": 0.9, "RPBE": 1.03}, {"member": "TaSi₂(10-12)", "rev-vdW-DF2": 0.03, "r²SCAN+rVV10": 0.0, "optB88-vdW": 0.06, "RPBE": 0.01}, {"member": "ε-TaN(10-11)", "rev-vdW-DF2": -0.09, "r²SCAN+rVV10": -0.18, "optB88-vdW": -0.05, "RPBE": 0.33}], "agreement": {"margin": 0.05, "all methods but RPBE": {"on_each_member's_sign": {"agree": 1, "disagree": 0, "too_close_to_tell": 2}, "on_each_pair's_order": {"agree": 3, "disagree": 0}}, "all methods": {"on_each_member's_sign": {"agree": 1, "disagree": 1, "too_close_to_tell": 1}, "on_each_pair's_order": {"agree": 2, "disagree": 1}}, "r²SCAN+rVV10 against rev-vdW-DF2": {"on_each_member's_sign": {"agree": 2, "disagree": 0, "too_close_to_tell": 1}, "on_each_pair's_order": {"agree": 3, "disagree": 0}, "mean_difference": 0.0233, "mean_absolute_difference_as_percent_of_the_mean_size": 31.0, "mean_absolute_difference_in_changes_between_members_as_percent_of_their_mean_size": 28.9}, "optB88-vdW against rev-vdW-DF2": {"on_each_member's_sign": {"agree": 1, "disagree": 0, "too_close_to_tell": 2}, "on_each_pair's_order": {"agree": 3, "disagree": 0}, "mean_difference": 0.03, "mean_absolute_difference_as_percent_of_the_mean_size": 9.0, "mean_absolute_difference_in_changes_between_members_as_percent_of_their_mean_size": 2.1}, "RPBE against rev-vdW-DF2": {"on_each_member's_sign": {"agree": 1, "disagree": 1, "too_close_to_tell": 1}, "on_each_pair's_order": {"agree": 2, "disagree": 1}, "mean_difference": 0.183, "mean_absolute_difference_as_percent_of_the_mean_size": 59.0, "mean_absolute_difference_in_changes_between_members_as_percent_of_their_mean_size": 45.4}}}, {"quantity": "the barrier, as the rise from the reactants to the highest of them, the top and the products, in eV", "methods_and_checks": ["Plane-wave PAW DFT. rev-vdW-DF2 made the structures and vibrations, from starts that learned potentials proposed, and r²SCAN+rVV10, optB88-vdW and RPBE are single points on those structures. optB88-vdW is close kin to rev-vdW-DF2, so their agreement shows little, and RPBE has no dispersion, so it binds large fragments too weakly. A star marks what is adsorbed. Each fragment is alone in its cell on a clean face, where a film that grows is crowded and rough. Energies are electronic, with no zero-point energy unless they say so. Against 15 barriers of small molecules on Ru, Rh, Ir and NiAl, derived from measurements (three are those of functionals that match molecular beams, one of them RPBE), the mean absolute error was 0.41 eV (46% of the mean size) in rev-vdW-DF2, 0.50 (55%) in r²SCAN+rVV10, 0.35 (39%) in optB88-vdW and 0.16 (18%) in RPBE. On average rev-vdW-DF2 put the 7 from the gas 0.56 eV (77%) too low, the 5 splittings on the surface 0.29 eV (31%) too low and the 3 recombinations 0.28 eV (22%) too high. In rev-vdW-DF2, 29 differences between them of over 0.2 eV (0.87 on average) were 58% off, and 86% had the right sign. So rev-vdW-DF2 missed our pass mark (0.2 eV and 25%, with differences under 50% off and 85% right in sign). RPBE met it. Trends between faces are barely tested. No measured case had a halogen, a precursor or a large ligand, or was on Mo or a silicide. In all 26 whole reactions that were checked against tabulated enthalpies (of metal halides, carbonyls and RuO₄), all four methods put the way from the gaseous precursor to the film too far uphill, by a mean 1.6 to 1.9 eV a molecule (47% to 57% of the mean size). Their spread doesn't show this error, and how it's shared among the steps is unknown."], "members": [{"member": "Al₃Ta(110)", "rev-vdW-DF2": 1.48, "r²SCAN+rVV10": 1.56, "optB88-vdW": 1.52, "RPBE": 1.57}, {"member": "TaSi₂(10-12)", "rev-vdW-DF2": 0.39, "r²SCAN+rVV10": 0.42, "optB88-vdW": 0.41, "RPBE": 0.47}, {"member": "ε-TaN(10-11)", "rev-vdW-DF2": 0.35, "r²SCAN+rVV10": 0.39, "optB88-vdW": 0.36, "RPBE": 0.44}], "agreement": {"margin": 0.05, "all methods but RPBE": {"on_each_member's_sign": {"agree": 3, "disagree": 0}, "on_each_pair's_order": {"agree": 2, "disagree": 0, "too_close_to_tell": 1}}, "all methods": {"on_each_member's_sign": {"agree": 3, "disagree": 0}, "on_each_pair's_order": {"agree": 2, "disagree": 0, "too_close_to_tell": 1}}, "r²SCAN+rVV10 against rev-vdW-DF2": {"on_each_member's_sign": {"agree": 3, "disagree": 0}, "on_each_pair's_order": {"agree": 2, "disagree": 0, "too_close_to_tell": 1}, "mean_difference": 0.05, "mean_absolute_difference_as_percent_of_the_mean_size": 6.8, "mean_absolute_difference_in_changes_between_members_as_percent_of_their_mean_size": 4.4}, "optB88-vdW against rev-vdW-DF2": {"on_each_member's_sign": {"agree": 3, "disagree": 0}, "on_each_pair's_order": {"agree": 2, "disagree": 0, "too_close_to_tell": 1}, "mean_difference": 0.0233, "mean_absolute_difference_as_percent_of_the_mean_size": 3.2, "mean_absolute_difference_in_changes_between_members_as_percent_of_their_mean_size": 2.7}, "RPBE against rev-vdW-DF2": {"on_each_member's_sign": {"agree": 3, "disagree": 0}, "on_each_pair's_order": {"agree": 2, "disagree": 0, "too_close_to_tell": 1}, "mean_difference": 0.0867, "mean_absolute_difference_as_percent_of_the_mean_size": 11.7, "mean_absolute_difference_in_changes_between_members_as_percent_of_their_mean_size": 0.9}}}]}